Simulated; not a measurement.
{"formula": "TaNb8", "space_group": "I4/mmm", "property": "plasma frequency and Fermi velocity", "method": {"name": "r²SCAN", "program": "The DFT code and BoltzTraP2 26.3.1", "known_error": "In our tests on 28 metals, its plasma frequencies missed the measured ones by 13% in the median and were mostly too high, most of all in the magnets Fe and FeSn, at 1.7 and 2.6 times the measured."}, "notes": ["BoltzTraP2 interpolated the bands from 14847 irreducible k-points. The sums over the Fermi surface are at 300 K, without spin–orbit coupling. The plasma frequency is Drude's, unscreened. All electrons are taken to have one mean free path λ, which isn't calculated. Correlations that make electrons heavier are left out."], "structure": {"cell": {"a": 9.916, "c": 3.303}, "sites": [["Ta", "2a", 0, 0, 0], ["Nb", "8h", 0.3329, 0.3329, 0], ["Nb", "8i", 0.3324, 0, 0]], "relaxed_in": "r²SCAN", "starting_structure": "a calculated one from the Open Quantum Materials Database"}, "values": {"plasma_frequency_eV": 7.82, "rms_fermi_velocity_1e5_m_per_s": 5.54, "resistivity_times_mean_free_path_1e-16_ohm_m2": 4.8, "lowest_plasma_frequency_eV": 7.53, "highest_plasma_frequency_eV": 8.37, "resistivity_times_mean_free_path_along_best_axis_1e-16_ohm_m2": 4.14, "resistivity_times_mean_free_path_along_worst_axis_1e-16_ohm_m2": 5.22}, "ground_state": {"method": "r²SCAN", "program": "dft", "energy_above_hull_meV_per_atom": 1, "magnetic_order": "none"}, "notes_on_the_results": {"notes": ["The plasma frequency is 7.53 eV in the ab plane and 8.37 along c, with a root mean square of 7.82.", "The resistivity times λ is 5.22 × 10⁻¹⁶ Ω m² in the ab plane and 4.14 along c, with a harmonic mean of 4.80."]}, "run_times": {"this_property": ["r²SCAN single point with band energies (9 atoms, 375 k-points, bands at 78 k-points): 13 s on 4 vCPUs (AMD EPYC).", "r²SCAN single point with band energies, 26 runs (9 atoms, 375 k-points): from 8 s (bands at 134 k-points) to 35 s (bands at 1,350 k-points) on 16 vCPUs (AMD EPYC), summing to 8.8 min.", "BoltzTraP2, band interpolation and Boltzmann transport, 5 runs (9 atoms): from 9 s (14 bands, 78 irreducible k-points) to 33 s (14 bands, 2,112 irreducible k-points) on 4 vCPUs (AMD EPYC), summing to 82 s.", "BoltzTraP2, band interpolation and Boltzmann transport, 2 runs (9 atoms, 14 bands): 2.4 min (5,832 irreducible k-points) and 25 min (14,847 irreducible k-points) on 32 vCPUs (AMD EPYC).", "Together these used 17 vCPU-hours."]}}